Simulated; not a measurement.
{"formula": "CdS", "space_group": "F-43m", "property": "Seebeck coefficient against doping and temperature", "of": {"carriers": "electrons"}, "method": {"name": "Boltzmann equation at a constant relaxation time, on HSE06's bands with spin–orbit coupling, as our own script fitted them to its levels and r²SCAN's", "program": "The DFT code and BoltzTraP2 26.3.1", "known_error": "In our only tests with gaps over 1 eV in r²SCAN, on three oxides and TiCoSb, whose gaps reach 2.2 eV, it fell short of all 14 measured coefficients, typically by a third."}, "notes": ["BoltzTraP2 interpolated the bands from 98 k-points that symmetry leaves distinct, and misses further points near the edges by about 1 meV.", "Each mass is that of one parabolic band with as many electrons and the same conductivity or Seebeck coefficient.", "While one sign of carrier conducts, the coefficient depends on how the relaxation time changes with energy, and not on its length. The second set of values has scattering in proportion to the density of states, which in doped crystals missed measurements by more, nearly always falling short, and sometimes had the wrong sign.", "The highest power factor is sought among the dopings of 10¹⁷ to 10²¹ per cm³ that give the coefficient the carriers' own sign, and leave the Fermi level within 0.5 eV of the gap.", "Doping only moves the Fermi level in the static crystal's bands, which is crude at 10²¹ per cm³. Phonon drag and polarons are left out, and whether the crystal can be so doped or so heated isn't calculated.", "The remaining notes are on the crystal's structure and ground state.", "The gap in r²SCAN is typically 20 to 30% too narrow, by our tests."], "caution": "Some of these results are doubtful; see the notes after them.", "values": {"net_doping_per_cm3": [1e+18, 1e+19, 1e+20, 1e+21], "seebeck_coefficient_microvolt_per_K": {"300 K": [-269, -104, -27, null], "600 K": [-359, -175, -54, null], "900 K": [-415, -224, -80, null]}, "seebeck_coefficient_with_scattering_by_density_of_states_microvolt_per_K": {"300 K": [-219, -68, -10, null], "600 K": [-306, -127, -23, null], "900 K": [-357, -170, -37, null]}, "conductivity_over_relaxation_time_1e18_per_ohm_m_s": {"300 K": [0.16, 1.5, 12, null], "600 K": [0.15, 1.4, 12, null], "900 K": [0.14, 1.4, 11, null]}, "fermi_level_above_the_conduction_band_bottom_eV": {"300 K": [-0.01, 0.09, 0.39, null], "600 K": [-0.08, 0.06, 0.38, null], "900 K": [-0.18, 0.02, 0.36, null]}, "conductivity_mass_in_electron_masses": {"300 K": [0.18, 0.19, 0.24, null], "600 K": [0.19, 0.2, 0.24, null], "900 K": [0.2, 0.21, 0.25, null]}, "seebeck_mass_in_electron_masses": {"300 K": [0.17, 0.17, 0.2, null], "600 K": [0.18, 0.18, 0.2, null], "900 K": [0.18, 0.18, 0.2, null]}, "highest_power_factor_over_relaxation_time_1e10_W_per_m_K2_s": {"300 K": 1.7, "600 K": 4.6, "900 K": 8.2}, "doping_at_that_power_factor_per_cm3": {"300 K": 6e+18, "600 K": 2e+19, "900 K": 4e+19}, "seebeck_coefficient_at_that_power_factor_microvolt_per_K": {"300 K": -134, "600 K": -133, "900 K": -135}, "gap_of_these_bands_eV": 2.09}, "structure": {"cell": {"a": 5.878}, "sites": [["Cd", "4a", 0, 0, 0], ["S", "4c", 0.25, 0.25, 0.25]], "relaxed_in": "r²SCAN", "starting_structure": "a measured one from the Crystallography Open Database"}, "ground_state": {"method": "r²SCAN", "program": "dft", "energy_above_hull_meV_per_atom": 0, "magnetic_order": "none"}, "notes_on_the_results": {"notes": ["The bands are r²SCAN's, corrected by a fit to HSE06's own levels at 58 k-points. Near the edges the fit misses a point that is left out of it by about 3 meV, on average.", "The bands have a gap of 2.09 eV, against a gap of 1.53 eV in r²SCAN with spin–orbit coupling.", "Within 0.3 eV of their bottom, the conduction bands have minima at Γ (one valley).", "A null Seebeck coefficient at one doping is where the Fermi level would lie over 0.5 eV beyond the gap, which wasn't calculated."]}, "run_times": {"this_property": ["r²SCAN+SOC single point with band energies, 5 runs (2 atoms, 6×6×6 k-mesh): from 3 s (bands at 10 k-points) to 6 s (bands at 35 k-points) on 4 vCPUs (AMD EPYC), summing to 24 s.", "Gaussian-process model of a hybrid's correction to the bands, 3 runs: 1 to 2 s each on 4 vCPUs (AMD EPYC), summing to 4 s.", "HSE06+SOC single point with band energies, 2 runs (2 atoms, 5×5×5 k-mesh, light settings): 55 s (bands at 20 k-points) and 70 s (bands at 28 k-points) on 16 vCPUs (AMD EPYC).", "BoltzTraP2, band interpolation and Boltzmann transport (2 atoms, 8 bands, 98 irreducible k-points): 21 s on 4 vCPUs (AMD EPYC).", "BoltzTraP2, band interpolation and search for valleys (2 atoms, 8 bands, 98 irreducible k-points): 38 s on 4 vCPUs (AMD EPYC).", "Together these used 39 vCPU-minutes."]}}